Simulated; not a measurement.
{"formula": "URu2Si2", "space_group": "I4/mmm", "property": "the optical frequencies, with the atoms that move in each", "method": {"name": "lattice dynamics at Γ, starting from the crystal as relaxed in HSE06", "program": "our DFT code", "run_in": "HSE06", "as_run": ["Our DFT code calculated the vibrations at Γ from displacements in HSE06, for the relaxed crystal, in its magnetic order. No second code here has checked a metal's vibrations in a hybrid."], "in_general": "The harmonic frequencies at the zone centre of the primitive cell are calculated in the ground state's own method and magnetic order, for a metal or an insulator. They leave out the longitudinal shift, anharmonicity and the rest of the zone, so they can't show that a crystal is stable. Against 15 or more crystals' measurements, r²SCAN's and HSE06's highest frequency was typically 2 or 3% off, more if soft. Our DFT code gives the force constants, or VASP the forces on displaced atoms, from which our own scripts take them. The scripts impose the crystal's symmetry and the acoustic sum rule, and find the modes."}, "structure": {"cell": {"a": 4.156, "c": 9.517}, "sites": [["U", "2a", 0, 0, 0], ["Ru", "4d", 0, 0.5, 0.25], ["Si", "4e", 0, 0, 0.3677]], "relaxed_in": "HSE06", "starting_structure": "a measured one from the Crystallography Open Database"}, "values": {"lowest_optical_vibration_at_Γ_in_cm⁻¹": 118, "highest_vibration_at_Γ_without_the_longitudinal_shift_in_cm⁻¹": 418}, "notes_on_the_results": {"notes": ["Our DFT code calculated the vibrations at Γ from displacements in HSE06, for the relaxed crystal, in its magnetic order. No second code here has checked a metal's vibrations in a hybrid.", "Optical vibrations at Γ in cm⁻¹, each with the element that has the largest share of its kinetic energy: 118 (52% U), 123 (×2, 52% U), 165 (100% Ru), 229 (×2, 77% Ru), 350 (81% Si), 382 (×2, 83% Si), 399 (×2, 77% Si), 418 (100% Si).", "Each element's frequency in cm⁻¹, if one of its atoms moved in every primitive cell, all in step, with the other atoms held, as a root mean square over sites and directions: U 90, Ru 213 and Si 363. The root mean square of all the frequencies at Γ, with the three acoustic ones as zero, is 269 cm⁻¹."]}, "run_times": {"this_calculation": ["Our DFT code, HSE06 finite-difference Γ-point phonons with their ground state (5 atoms, 1,176 k-points, spin-polarised): 20 min on 32 vCPUs (AMD EPYC)."]}}